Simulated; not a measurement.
{"formula": "ScTiZn2", "space_group": "Fm-3m", "property": "Bader charges", "method": {"name": "r²SCAN, with Bader's analysis of the density", "program": "our DFT code", "known_error": "In our tests on over 100 crystals, our DFT code's and VASP's mean charges of an element differed by 0.01 e in the median, and by about 0.3 e at most, in perchlorates, where our DFT code's match a calculation with all the electrons."}, "notes": ["A Bader charge is not an oxidation state: in a salt it's usually smaller, and in an alloy it also counts how the atoms share the space.", "Our own script averages the atoms' charges, and gives any maximum of the density on a bond between two like atoms of a non-metal or metalloid to those atoms.", "Electrons between the atoms, as in an electride, count as an atom's unless the density has a maximum there.", "The remaining notes are on the crystal's structure and ground state.", "r²SCAN can give a metal moments that are too large, or that the real one lacks, and can choose the wrong order."], "caution": "The crystal's structure or ground state is in some doubt; see the notes after the results.", "values": {"mean_charges_e": {"Sc": 1.44, "Ti": 0.97, "Zn": -1.2}, "mean_basin_volumes_Å3": {"Sc": 11.6, "Ti": 13.8, "Zn": 21.3}}, "structure": {"cell": {"a": 6.478}, "sites": [["Sc", "4a", 0, 0, 0], ["Ti", "4b", 0.5, 0.5, 0.5], ["Zn", "8c", 0.25, 0.25, 0.25]], "relaxed_in": "r²SCAN", "starting_structure": "a calculated one from the Open Quantum Materials Database"}, "ground_state": {"method": "r²SCAN", "program": "our DFT code", "energy_above_hull_meV_per_atom": 39, "magnetic_order": "antiferromagnetic"}, "notes_on_the_results": {"notes": ["The remaining notes are on the crystal's structure and ground state.", "In its magnetic order, a distortion strains the crystal by up to 1.2%, which is averaged out in the structure that is given."]}, "run_times": {"this_property": ["Our DFT code, r²SCAN single point with Bader charges (8 atoms, 640 k-points, spin-polarised): 85 s on 4 vCPUs (Intel Xeon)."]}}